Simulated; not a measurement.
{"formula": "Zr3Mn2Cu", "space_group": "P4/mmm", "property": "optical response and colour of a metal", "method": {"name": "r²SCAN", "program": "dft", "known_error": "In our tests on 21 metals, its reflectance near 633 nm missed the measured one by 4 percentage points in the median, but by 19 to 28 in copper, TiN and AuAl₂, and in an earlier test by 38 in VN."}, "notes": ["The spectrum is that of independent particles, without local fields or spin–orbit coupling. The free electrons' damping isn't calculated, but taken as 0.1 eV. The transitions between bands are smeared by 0.1 eV, and their lifetimes, which would smooth peaks and dips, are left out.", "A reflectance is a flat surface's at normal incidence, and the colour is that of its mirror reflection in daylight. They and ε are means over polarisations. The film is free-standing and has that mean ε, and the sunlight is AM1.5G. The sphere is far smaller than the wavelength, and a value for a range is a mean over photon energy. The dip is the lowest clear local minimum from 390 to 750 nm, and its place is only rough.", "These are the figures of the magnetic order that is given, and can change much with that order. The plasma energy and colour can be far off if the moments are false.", "The lowest plasmon is taken as the first energy at which ε₁ rises through zero with an ε₂ under 2, or under 5 if that zero is sharp. The strongest peak of energy loss can lie far higher. Over 8 eV ε₁ often grazes zero, so the plasmon can be many eV wide, and another zero could have counted. Its energy hasn't been tested against measurement.", "The remaining notes are on the crystal's structure and ground state.", "r²SCAN can give a metal moments that are too large, or that the real one lacks, and can choose the wrong order.", "r²SCAN's large moments on Mn made several metals' volumes over 5% too large in our tests."], "values": {"unscreened_plasma_energy_of_free_electrons_eV": 4.54, "least_unscreened_plasma_energy_over_polarisations_eV": 3.59, "polarisation_of_plasmon_and_onset": "across c", "lowest_plasmon_eV": 15.51, "interband_onset_eV": null, "reflectance_percent": {"450 nm": 44, "550 nm": 50, "633 nm": 53, "650 nm": 54}, "permittivity_at_633_nm": {"ε1": -2.8, "ε2": 15}, "dip_in_reflectance": {"wavelength_nm": 400, "reflectance_percent": 41}, "interband_ε2": {"0.5 eV": 65, "0.75 eV": 49, "1 eV": 32, "1.25 eV": 25, "1.5 eV": 21, "2 eV": 15, "3 eV": 11, "5 eV": 8.3}, "plasmonic_quality_−ε1/ε2_at_633_nm": 0.18, "colour_CIELAB": {"L*": 76, "a*": 0, "b*": 7, "C*": 7}, "sunlight_absorbed_by_an_opaque_piece_percent": 41, "daylight_through_a_10_nm_film_percent": 32, "width_of_hyperbolic_range_eV": 0.0, "absorption_of_a_small_sphere_in_water_um2_per_um3": {"400 to 700 nm": 19, "700 to 1350 nm": 5.9}, "mean_interband_ε2_from_800_to_2500_nm": 36}, "structure": {"cell": {"a": 3.176, "c": 11.011}, "sites": [["Zr", "1a", 0, 0, 0], ["Zr", "2g", 0, 0, 0.3434], ["Mn", "2h", 0.5, 0.5, 0.1751], ["Cu", "1d", 0.5, 0.5, 0.5]], "relaxed_in": "r²SCAN", "starting_structure": "a guess, made by putting other elements into a known structure and scaling its cell"}, "ground_state": {"method": "r²SCAN", "program": "dft", "energy_above_hull_meV_per_atom": 90, "magnetic_order": "ferrimagnetic"}, "notes_on_the_results": {"notes": ["The free electrons' plasma energy is 4.54 eV (4.9 across c and 3.6 along c). The plasmon is given for light polarised across c, where the crystal conducts best. That polarisation's ε₁ first rises through zero at 2.55 eV, but with an ε₂ of 13 that is too damped to count as a plasmon. The lowest zero that is sharp, or has little loss, is the plasmon at 15.51 eV.", "For light polarised across c, the ε₂ of the transitions between bands is already over 1 at 0.3 eV, the lowest energy that is looked at, so no onset is given. A clear window, in which it stays under 1 just above the plasmon, is looked for only where the plasmon lies under 5 eV.", "At 633 nm, depending on the polarisation, it reflects 52% across c and 57% along c, a contrast of 5 points.", "The absorption of a small sphere of it in water has no strong, clear peak between 0.5 and 5 eV, but rises to 63 μm² per μm³ by 5 eV. The sphere's plasmon needs ε₁ near −3.5 and a small ε₂.", "From 2.56 eV to 2.76 eV, ε₁ is negative for one polarisation and positive for another. But to count as hyperbolic it has to be larger in size than ε₂ in both, and no such range is 0.05 eV wide. Within that stretch it comes nearest at 2.66 eV, where ε is 0.57 + 13i across c and −0.43 + 9.3i along c."]}, "run_times": {"this_property": ["r²SCAN single point with independent-particle optics (6 atoms, 968 k-points, 484-point k-mesh for the optics, 105 bands, k·p interpolation between the k-points, spin-polarised): 2.0 min on 4 vCPUs (AMD EPYC)."]}}